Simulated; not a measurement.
{"formula": "Li5CrO4", "space_group": "P2/m", "property": "altermagnetism and spin splitting", "method": {"name": "r²SCAN+U (U = 1 eV on Cr)", "program": "dft", "known_error": "Its classing of a given order agreed with a second analysis for all 137 antiferromagnets in our tests, so it is as sure as the calculated order and structure."}, "notes": ["The remaining notes are on the crystal's structure and ground state.", "In our tests on oxides, the gap in r²SCAN with a U missed measured ones by 0.5 eV on average, and was about as often too wide as too narrow.", "r²SCAN+U can choose the wrong magnetic order, or give one to a crystal that really has none."], "values": {"is_altermagnet": false, "largest_spin_moment_within_a_sphere_μB": 2.46}, "structure": {"cell": {"a": 5.012, "b": 3.061, "c": 5.273, "beta": 91.38}, "sites": [["Li", "1a", 0, 0, 0], ["Li", "2m", 0.3758, 0, 0.6751], ["Li", "2n", 0.341, 0.5, 0.1511], ["Cr", "1f", 0, 0.5, 0.5], ["O", "2m", 0.2203, 0, 0.3453], ["O", "2n", 0.2442, 0.5, 0.8123]], "relaxed_in": "r²SCAN+U (U = 1 eV on Cr)", "starting_structure": "a calculated one from the Open Quantum Materials Database"}, "ground_state": {"method": "r²SCAN+U", "program": "dft", "energy_above_hull_meV_per_atom": 46, "magnetic_order": "antiferromagnetic"}, "notes_on_the_results": {"notes": ["In the calculated order, spins are opposed in all of the Cr–Cr pairs at 3.06 Å. The real crystal's pattern can be another.", "It isn't an altermagnet, since a translation takes one spin's atoms to the other's, which makes the two spins' bands the same at every k-point. None of the orders that were searched is one."]}}